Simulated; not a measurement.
{"formula": "LaRhF6", "space_group": "Fm-3m", "property": "relaxed structure and formation energy", "method": {"name": "r²SCAN", "program": "dft", "known_error": "On oxides and halides in our tests, it missed measured formation enthalpies by 0.07 eV per atom and volumes by 1% on average. Its competing phases and elements may have used any of our builds. Put on one zero, their energies agreed within 0.13 meV per atom in nine of ten, but about one magnetic run in fifty ended in another state."}, "notes": ["A learned potential took the relaxation's first steps, and DFT finished it. No distortion of lower symmetry was looked for, except any that an order of spins or orbitals brings, so the crystal may be unstable against one.", "The hull is built from a list of measured and predicted phases of these elements, in the same method. Most of those were relaxed by a learned potential and then loosely by DFT, which in a few left the potential's cell as it was.", "In our tests the cohesive energies of 22 transition metals missed by 0.4 eV per atom on average, and a compound carries its elements' errors in proportion.", "The formation energy is relative to double hcp La, fcc Rh and F₂ molecules.", "Our list of phases has no other structure of this formula, so none was compared.", "In our tests on compounds of Rh, Ir, Pd, Pt or Au with oxygen or a halogen, the gap in r²SCAN was typically 30 to 50% narrower than HSE06's, which may itself be too wide."], "structure": {"cell": {"a": 8.586}, "sites": [["La", "4a", 0, 0, 0], ["Rh", "4b", 0.5, 0.5, 0.5], ["F", "24e", 0.2702, 0, 0]], "relaxed_in": "r²SCAN", "before_relaxation": {"source": "a calculated one from the Alexandria database", "space_group": "Fm-3m", "cell": {"a": 8.64}, "sites": [["La", "4a", 0, 0, 0], ["Rh", "4b", 0.5, 0.5, 0.5], ["F", "24e", 0.2683, 0, 0]]}}, "values": {"formation_energy_eV_per_atom": -3.055, "energy_above_hull_meV_per_atom": 105, "cohesive_energy_eV_per_atom": 4.89, "band_gap_eV": 2.5, "gap_is_direct": false, "least_direct_gap_eV": 2.51, "density_g_per_cm3": 3.73, "volume_Å3_per_atom": 19.78, "magnetic_order": "none", "dimensions_of_bonding": 3, "is_polar": false, "nearest_neighbours_Å": {"Rh–F": 1.97, "La–F": 2.32}, "neighbours": {"La": "6 F at 2.32 Å [LaF₆ octahedron]", "Rh": "6 F at 1.97 Å [RhF₆ octahedron]", "F": "1 Rh at 1.97 Å and 1 La at 2.32 Å"}, "lowest_mixture_of_other_formulas": [{"formula": "LaF3", "space_group": "P-3c1", "share_of_atoms": 0.5, "formation_energy_eV_per_atom": -4.508, "structure_is_from": "the Materials Project"}, {"formula": "RhF3", "space_group": "R-3c", "share_of_atoms": 0.5, "formation_energy_eV_per_atom": -1.811, "structure_is_from": "the Materials Project"}], "energy_above_that_mixture_meV_per_atom": 105}, "notes_on_the_results": {"notes": ["Through its 6 F, La shares corners with 6 Rh. Through its 6 F, Rh shares corners with 6 La.", "No moments survive from a start with parallel spins.", "The band gap is indirect, from X to Γ. The least direct gap lies at X."]}, "run_times": {"relaxation_and_ground_state": ["The learned potential PET-MAD, first guess at the structure, which DFT may not use (8 atoms): 15 s on 4 vCPUs (AMD EPYC).", "r²SCAN single point, 2 runs (8 atoms): 6 s (4×4×4 k-mesh, spin-polarised) and 7 s (6×6×6 k-mesh) on 4 vCPUs (AMD EPYC).", "r²SCAN relaxation (8 atoms, 4×4×4 k-mesh, 5 steps): 9 s on 4 vCPUs (AMD EPYC).", "r²SCAN single point with band energies, 3 runs (8 atoms, 4×4×4 k-mesh): from 6 s (bands at 32 k-points) to 9 s (bands at 22 k-points) on 4 vCPUs (AMD EPYC), summing to 21 s.", "Together these used 3.9 vCPU-minutes."]}}